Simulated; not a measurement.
{"formula": "La5Fe2B6", "space_group": "R-3m", "property": "altermagnetism and spin splitting", "method": {"name": "r²SCAN", "program": "dft", "known_error": "Its classing of a given order agreed with a second analysis for all 137 antiferromagnets in our tests, so it is as sure as the calculated order and structure."}, "notes": ["In the calculated order, spins are opposed in all of the Fe–Fe pairs at 3.93 Å and in none at 5.45 Å. The real crystal's pattern can be another.", "The remaining notes are on the crystal's structure and ground state.", "r²SCAN puts the magnetic metals Cr, Fe and Co too low in energy beside many of their compounds, so one that has been made can seem unstable, most of all where that element is among its competing phases.", "r²SCAN can give a metal moments that are too large, or that the real one lacks, and can choose the wrong order."], "structure": {"cell": {"a": 5.454, "c": 26.395}, "sites": [["La", "3a", 0, 0, 0], ["La", "6c", 0, 0, 0.248], ["La", "6c", 0, 0, 0.4199], ["Fe", "6c", 0, 0, 0.1221], ["B", "18g", 0.3334, 0, 0.5]], "relaxed_in": "r²SCAN", "starting_structure": "a calculated one, made by putting other elements into a structure from the Materials Project or the Crystallography Open Database and relaxing it with the learned potential PET-OMat"}, "values": {"is_altermagnet": false, "largest_spin_moment_within_a_sphere_μB": 1.93}, "ground_state": {"method": "r²SCAN", "program": "dft", "energy_above_hull_meV_per_atom": 21, "magnetic_order": "antiferromagnetic"}, "notes_on_the_results": {"notes": ["It isn't an altermagnet, since a translation takes one spin's atoms to the other's, which makes the two spins' bands the same at every k-point. None of the orders that were searched is one."]}}